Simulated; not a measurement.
{"formula": "Gd2RuPt", "space_group": "P4/mmm", "property": "magnetic ground state among collinear orders", "method": {"name": "r²SCAN", "program": "dft", "known_error": "On compounds whose moments are Gd's in our tests, it told rightly whether a magnet has a net moment or is an antiferromagnet in 74 of 88, and gave a net moment to 14 of the 68 antiferromagnets. Its competing phases and elements may have used any of our builds. Put on one zero, their energies agreed within 0.13 meV per atom in nine of ten, but about one magnetic run in fifty ended in another state."}, "notes": ["The moments are spins alone, and a site's is that within a sphere whose radius is about 0.4 of its atom's shortest bond.", "The values with spin–orbit coupling rest on a further run, with no atom moved and the spins started along c. All the others leave it out.", "The polarisation is averaged over about 0.1 eV.", "r²SCAN can give a metal moments that are too large, or that the real one lacks, and can choose the wrong order."], "caution": "Some of these results are doubtful; see the notes after them.", "values": {"magnetic_order": "ferrimagnetic", "kind_of_order_is_decided_in_this_method": true, "net_moment_μB_per_formula_unit": 14.01, "magnetisation_T": 1.96, "site_moments_μB": {"Gd": 7.1, "Ru": -0.55, "Pt": -0.1}, "spin_polarisation_at_fermi_level_percent": 0, "with_spin_orbit": {"sizes_of_spin_moments_μB": {"Gd": 7.07, "Ru": 0.53}, "net_spin_moment_μB_per_formula_unit": 13.97}, "without_it_on_the_same_k_points": {"sizes_of_spin_moments_μB": {"Gd": 7.1, "Ru": 0.55}, "net_spin_moment_μB_per_formula_unit": 14.01}, "list_of_orders": [{"order": "the ground state's order (spins opposed in none of the Ru–Ru pairs at 3.47 Å, none at 6.90 Å, none of the Gd–Gd pairs at 3.36 Å, none at 3.47 Å and all of the Gd–Ru pairs at 2.98 Å)", "energy_meV_per_magnetic_atom": 0}, {"order": "spins opposed in none of the Gd–Gd pairs at 3.36 Å and half at 3.47 Å (no moment on Ru)", "energy_meV_per_magnetic_atom": 12.5}, {"order": "spins opposed in none of the Ru–Ru pairs at 3.47 Å, all at 6.90 Å, none of the Gd–Gd pairs at 3.36 Å, none at 3.47 Å and all of the Gd–Ru pairs at 2.98 Å (0.4 μB on Ru)", "energy_meV_per_magnetic_atom": 12.8}]}, "structure": {"cell": {"a": 3.477, "c": 6.889}, "sites": [["Gd", "2g", 0, 0, 0.244], ["Ru", "1c", 0.5, 0.5, 0], ["Pt", "1d", 0.5, 0.5, 0.5]], "relaxed_in": "r²SCAN", "starting_structure": "a calculated one from the Open Quantum Materials Database"}, "ground_state": {"method": "r²SCAN", "program": "dft", "energy_above_hull_meV_per_atom": 9}, "notes_on_the_results": {"notes": ["By their coarse meshes of k-points, the list's energies can be several meV off.", "Learned potentials relaxed some other structures of this formula and put them higher, and DFT didn't calculate them, so one may still be lower.", "Spins are opposed in all of the Gd–Ru pairs at 2.98 Å and in none of the Gd–Gd pairs at 3.36 Å.", "This is the lowest state found from 13 collinear starts. The list's distances and energies, per Gd or Ru atom, are from rougher runs with fewer k-points, on the structure relaxed from parallel spins. Some spins of a parallel start turned over by themselves, so there is no relaxed parallel state to compare with. The list leaves out further states, from +12.8 up."]}}